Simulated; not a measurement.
{"formula": "CdSe", "space_group": "F-43m", "property": "core-level shift in X-ray photoemission", "of": {"line": "Se 3d", "reference": "2H-NbSe₂, in space group 194"}, "method": {"name": "r²SCAN without spin–orbit coupling, with a core electron taken out of one atom in a supercell of 32 atoms, and the valence electrons relaxed (ΔSCF). Our own script subtracts the reference crystal's result", "program": "VASP 6.6.1, with our DFT code and pydefect 0.10.1 for a charged supercell's images", "known_error": "In our tests on 31 lines of mostly covalent crystals with a gap and no oxygen or halogen, it missed the measured shifts by 0.3 eV on average, usually too high, and by about 0.9 in diamond, AlN and ZnS, while in ionic oxides most shifts were about 1 eV too high."}, "notes": ["The hole leaves the supercell charged. The screening part includes a correction of +0.33 eV for its periodic images, with the electrons' permittivity of 6.5 that our DFT code gives in r²SCAN.", "Counted from the valence band's top, as the known error's measurements of such crystals are too, a shift tells as much of that top as of the atom's charge. Counted from the Fermi level, as most spectra are, the line would lie higher by up to that top's real distance from the conduction band. The top is r²SCAN's, whose error differs between kinds of state, so a small shift between two crystals with unlike tops may be the functional's.", "A positive shift is a higher binding energy than the reference's. The initial-state part is from the level's depth in the ground state, and the screening part is positive where the hole is screened less well than in the reference. Satellites, vibrations and surfaces are left out.", "The level's depth is from the crystal's own cell, and the screening part from two runs of the supercell with the same settings, with the hole and without. There the hole's atom is a species of its own, and the others may have softer PAW files.", "The reference was calculated at its measured structure."], "caution": "The crystal's structure or ground state is in some doubt; see the notes after the results.", "structure": {"cell": {"a": 6.101}, "sites": [["Cd", "4a", 0, 0, 0], ["Se", "4c", 0.25, 0.25, 0.25]], "relaxed_in": "r²SCAN+rVV10", "starting_structure": "a calculated one from the Materials Project"}, "values": {"binding_energy_from_the_valence_band_top_eV": 53.09, "binding_energy_shift_eV": -0.01, "initial_state_part_eV": -0.65, "screening_part_eV": 0.63, "counted_from": "the valence band's top", "reference_counted_from": "the Fermi level"}, "ground_state": {"method": "r²SCAN+rVV10", "program": "our DFT code", "energy_above_hull_meV_per_atom": 0, "magnetic_order": "none"}, "notes_on_the_results": {"notes": ["The remaining notes are on the crystal's structure and ground state.", "At its size, the gap in r²SCAN+rVV10 is typically 20 to 40% too narrow, by our tests, and can be under half the real one."]}, "run_times": {"this_property": ["Our DFT code, r²SCAN DFPT permittivity and Born charges with their ground state (2 atoms, 8×8×8 k-mesh, 10×10×10 k-mesh for the density and further k-points of its own for the field's response): 13 s on 4 vCPUs (AMD EPYC).", "pydefect, image-charge correction: 1 s on 4 vCPUs (AMD EPYC).", "Its runs, timed or not, include those on its reference."]}}